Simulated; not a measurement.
{"formula": "ScNi2Rh", "space_group": "P4/mmm", "property": "magnetic moments under pressure", "method": {"name": "r²SCAN, from cells of slightly less and more volume with the shape and atoms relaxed, at 0 K", "program": "dft", "known_error": "In our tests of r²SCAN on three strongly magnetic metals, the net moment's fall with pressure was within 12% of the measured one in two of them, but three times too small in YFe₂, and in 29 crystals whose d ln m/d ln V was 1 or more, another meta-GGA found no magnetic order in half, and typically differed by a factor of two in the rest."}, "notes": ["The remaining notes are on the crystal's structure and ground state.", "r²SCAN can give a metal moments that are too large, or that the real one lacks, and can choose the wrong order."], "values": {"log_moment_slope_with_log_volume": 1.94, "hydrostatic_bulk_modulus_GPa": 168}, "structure": {"cell": {"a": 3.722, "c": 3.844}, "sites": [["Sc", "1a", 0, 0, 0], ["Ni", "2e", 0, 0.5, 0.5], ["Rh", "1c", 0.5, 0.5, 0]], "relaxed_in": "r²SCAN", "starting_structure": "a calculated one from the Alexandria database"}, "ground_state": {"method": "r²SCAN", "program": "dft", "energy_above_hull_meV_per_atom": 60, "magnetic_order": "ferromagnetic"}, "notes_on_the_results": {"notes": ["With 2% less and more volume (steps of 0.02 in ln V), and the shape and atoms relaxed, in the same magnetic order, the pressure changes by +3.51 and −3.21 GPa, which is a bulk modulus of 168 GPa. Each 1% of volume changes a by 0.30% and c by 0.41%.", "The integral of the spin density's size, which is 0.46 μB per atom, changes by −4.02% when squeezed and by +3.75% when stretched, so d ln m/d ln V is 1.94. The net moment changes by −0.039 and +0.035 μB per formula unit."]}, "run_times": {"this_property": ["r²SCAN relaxation in a fixed cell, 5 runs (4 atoms, 3,888 k-points, spin-polarised, 1 step): 10 to 18 s each on 16 vCPUs, summing to 71 s."]}}